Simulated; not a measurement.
{"material": "amorphous Zn₄₀Sn₂₃Al₂₁In₁₆ oxide", "nominal_atomic_percent": {"Al": 8.7, "In": 6.63, "O": 58.59, "Sn": 9.52, "Zn": 16.56}, "how_its_cells_were_made": "The learned potential PET-MAD-S 1.6 cooled 6 melts of about 102 atoms (starting temperature 3200 to 4000 K) at 71 to 88 K/ps, with its pressure corrected to DFT's, to 45% of their starting temperature, and then to 300 K in a few ps. VASP, in r²SCAN+rVV10 without spin, then relaxed each glass's atoms and volume at 0 K. Springs kept the hot anions from pairing. So fast a quench leaves more disorder than a real glass has, and the composition may really crystallise or unmix.", "cell": "Number 5 of 6. One cell's values scatter about the glass's.", "atoms_in_the_cell": {"Al": 9, "In": 7, "O": 61, "Sn": 10, "Zn": 17}, "structure": {"method": "A learned potential's quench, last relaxed in r²SCAN+rVV10 by our DFT code.", "cubic_cell_side_angstrom": 10.797, "positions_angstrom": {"Al": [[4.65, 3.36, 5.53], [2.53, 0.33, 9.44], [9.49, 2.75, 4.11], [0.08, 2.27, 9.19], [7.44, 8.56, 7.34], [0.73, 5.25, 9.41], [5.54, 10.17, 2.72], [4.42, 6.65, 1.01], [7.65, 5.98, 1.04]], "In": [[2.63, 0.37, 5.7], [4.41, 9.02, 8.54], [2.76, 6.03, 6.81], [4.61, 5.77, 4.13], [3.08, 3.51, 9.95], [7.82, 7.81, 3.77], [8.05, 0.35, 8.89]], "O": [[6.45, 6.43, 4.65], [10.62, 9.76, 9.31], [7.16, 1.63, 1.63], [6.56, 0.29, 4.03], [10.15, 10.69, 1.96], [7.68, 6.85, 7.42], [6.61, 4.84, 9.12], [7.83, 7.15, 10.42], [2.0, 0.16, 3.53], [2.0, 6.4, 8.87], [9.13, 9.32, 4.51], [4.6, 0.92, 2.8], [3.37, 7.21, 5.06], [3.95, 5.35, 2.28], [9.12, 6.46, 4.97], [4.06, 1.82, 6.03], [0.58, 8.44, 7.08], [4.93, 7.63, 10.18], [5.37, 10.12, 0.82], [1.34, 4.53, 0.1], [4.13, 9.91, 6.59], [4.21, 5.21, 10.71], [6.77, 8.94, 5.77], [3.01, 7.54, 1.6], [4.52, 7.11, 7.5], [1.85, 0.36, 7.74], [6.03, 4.07, 6.45], [3.29, 4.51, 5.31], [7.11, 2.1, 9.71], [9.88, 1.29, 8.12], [3.71, 4.41, 8.16], [2.37, 0.08, 0.52], [0.86, 5.69, 6.08], [10.28, 6.45, 9.05], [0.52, 8.11, 0.42], [6.56, 9.29, 8.7], [1.73, 1.93, 9.74], [0.11, 3.21, 5.02], [7.18, 9.22, 2.32], [4.55, 8.98, 3.51], [8.25, 3.92, 4.51], [4.33, 0.49, 9.11], [0.36, 3.84, 8.46], [9.93, 2.23, 10.69], [7.03, 1.09, 7.03], [8.65, 4.38, 7.41], [8.18, 10.1, 10.74], [4.18, 2.45, 0.62], [8.87, 4.84, 10.74], [0.75, 8.34, 3.69], [8.76, 9.81, 7.21], [9.16, 1.07, 4.36], [0.54, 0.08, 5.57], [0.66, 5.53, 2.98], [6.12, 6.94, 1.52], [1.89, 2.95, 2.32], [5.25, 3.56, 3.86], [6.9, 4.38, 1.42], [2.52, 9.2, 9.42], [9.54, 3.26, 2.37], [8.85, 6.65, 2.22]], "Sn": [[8.4, 5.78, 8.99], [6.65, 8.68, 0.24], [0.83, 8.03, 9.09], [7.87, 10.72, 5.44], [4.94, 5.83, 8.97], [7.62, 5.28, 5.84], [2.88, 1.27, 2.01], [8.18, 3.03, 0.62], [0.0, 10.4, 7.4], [0.0, 10.26, 3.77]], "Zn": [[0.11, 7.21, 2.1], [5.08, 3.85, 1.69], [2.11, 5.02, 1.82], [8.22, 0.07, 1.99], [1.45, 4.5, 4.5], [5.49, 1.09, 10.74], [0.01, 7.37, 5.49], [10.51, 4.14, 6.66], [6.96, 3.14, 7.96], [2.42, 9.0, 0.65], [2.74, 8.27, 3.46], [4.86, 8.58, 5.38], [0.31, 3.01, 1.24], [5.11, 0.77, 7.27], [9.49, 5.17, 3.35], [10.09, 9.67, 0.35], [6.23, 2.05, 3.34]]}}, "density": {"method": "The volume that VASP's r²SCAN+rVV10 gave after the learned potential's quench.", "known_error": "It was 4% from the measured density (root mean square) in 45 oxide glasses and dense films.", "g_per_cm3": 5.7}, "thermal_conductivity": {"method": "Calculated by the harmonic theory of Allen and Feldman, in r²SCAN+rVV10 without spin, by our plane-wave PAW DFT code. That relaxed the cell's atoms again at its volume, to 0.003 eV/Å, and found its force constants by perturbation theory, at 500 eV and Γ. They were interpolated to 4×4×4 wavevectors, with the long-ranged forces of the Born charges. A mode's diffusivity sums its couplings to the others by the heat flux, and we gave that sum's delta function a Gaussian's standard deviation of 1.1 meV, which is four spacings of the lower half of the modes. The modes have Bose–Einstein statistics, and the structure is frozen at every temperature. Anharmonicity, the long free paths of sound waves, any electrons' heat and a film's interfaces are left out.", "known_error": "It usually reads low, and it failed its check on films. For about 55 bulk oxide glasses at room temperature, it gave a median 0.8 of the measured value, and 0.65 to 1.1 for eight in ten. About a quarter of those were measured as diffusivities, which we multiplied by our own heat capacities. For 19 oxide and nitride films the median was 0.8 too, but that range was 0.5 to 1.6, and it predicted the changes between one laboratory's films no better than assuming none. In–Zn and In–Ga–Zn oxides read 0.45 to 0.75, and no oxide of Hf or Zr could be checked. Other temperatures are nearly unchecked, and the cold values can be much lower still, as Si₃N₄'s was at 100 K.", "at_300_k_w_per_m_k": 0.789, "along_x_y_and_z_at_300_k_w_per_m_k": [0.752, 0.804, 0.81], "by_temperature_w_per_m_k": {"100 K": 0.427, "150 K": 0.57, "200 K": 0.669, "250 K": 0.739, "300 K": 0.789, "400 K": 0.849, "500 K": 0.883, "600 K": 0.903}}, "dielectric_response": {"method": "Perturbation theory in r²SCAN+rVV10 by our DFT code, on a shifted 2×2×2 mesh, with the ions' part from the harmonic modes at Γ. One soft mode can dominate that part in a cell.", "known_error": "These weren't themselves checked against measurements. In 356 oxide cells both constants were a median 2% above those of a method in VASP, whose static constant erred by about 25% against measured oxides. That one was 1.6 to 1.8 times too high for five of nine films with much La or Zr, and only 0.4 to 0.6 of the four highest measured constants, those of Nb₂O₅, SrTa₂O₆, LaLuO₃ and a bismuth borate.", "electronic_dielectric_constant": 3.9, "static_dielectric_constant": 12.6, "mean_born_charges_e": {"Al": 2.8, "In": 3.26, "O": -2.03, "Sn": 3.96, "Zn": 2.15}}, "run_times": ["r²SCAN+rVV10 relaxation, perturbation theory with a field and Allen–Feldman sums in our DFT code (104 atoms): 633 s on 16 vCPUs (AMD EPYC)."]}